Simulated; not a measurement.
{"subject": "Diffusion of one Bi adatom on Ag(100)", "series": ["Adatoms on Ag(100), in which the adatom changes", "Bi adatoms on metals' fcc (100) faces, in which the substrate's metal changes"], "substrate": "The cell has Ag₈₀ and one adatom, in 11.53 × 11.53 Å at 90°, and is 23.7 Å high. It was cut from the fcc crystal (a = 4.077 Å in r²SCAN+rVV10), with close-packed rows along x, and its lowest 32 atoms are held. The clean slab was relaxed in each semilocal method, also from one random shake, which found nothing lower by over 0.02 eV. No other reconstruction was tried, whatever the real face does.", "method": {"r²SCAN+rVV10": "Plane-wave PAW in the DFT code, with a cutoff of 450 eV (the middle of a smooth one), 3 × 3 k-points centred on Γ, Gaussian smearing of 0.15 eV extrapolated to zero, and a dipole correction. Sites and saddles were run without spin, unless a test of each found a lower magnetic state. Each site and saddle is converged to 0.03 eV/Å on DFT's own forces, and each saddle's DFT curvature along its path is negative or nearly zero, unless a doubt says otherwise. Forces had an SCF tolerance of 1e-6 eV an atom, which is looser than the default. Each energy had the default, and the program's search for lower electronic states.", "PBEsol": "Converged in the same way at its own lattice constant (-0.6%), with a cutoff of 420 eV. Its points began at r²SCAN+rVV10's, and it had no search of its own for other sites or paths.", "RPBE": "Converged in the same way at its own lattice constant (+3.3%), with a cutoff of 420 eV. Its points began at r²SCAN+rVV10's, and it had no search of its own for other sites or paths.", "search": "The learned potential PET-MAD-S v1.6.0, corrected to this case's 13 r²SCAN+rVV10 points, proposed the structures. From 4 unlike places it found 1 site and traced 1 path between sites, and 2 exchanges with one surface atom, of which DFT followed the lowest if it came within about 0.6 eV of the hops. Every energy here is DFT's, but which sites a saddle joins, and the stability of each point in other directions, rest on that corrected potential.", "left_out": "The energies have no zero-point or thermal part, and no spin–orbit coupling. The cell is neutral, and the surface has no defects but those named."}, "known_errors": ["Against 87 measured barriers on flat faces, mostly of metals, r²SCAN+rVV10's median error is 26% (0.08 eV), more often too high than too low, which misses our mark of 20%. Between cases that share an adatom or a substrate and differ by over 0.1 eV, it has the right order in 169 of 186 pairs, with a mean error of 47% of the mean difference. The measurements have errors too, and those of different laboratories sometimes differ severalfold. On the 67 that all three have, the median errors are 25% in r²SCAN+rVV10, 26% in PBEsol and 19% in RPBE.", "Against 26 measured adsorption energies of metal atoms, nearly all on metals, r²SCAN+rVV10's median error is 26% (0.53 eV; always guessing the measured median gives 15%), and it binds too strongly in 21. That misses our mark of 10%.", "A harder search from other starts, begun on another potential, was made for 24 random cases of this sort. It changed none of 31 barriers by over 0.03 eV, and 2 more had a value in only one of the searches. Rearranged structures are only met by chance, and it met one over 0.1 eV below the usual search's lowest in 1 of those cases. In one its lowest site was 1.6 eV (20%) higher.", "In 15 random cases on flat metals, two more layers with a finer k-mesh and more vacuum changed barriers by a mean of 0.01 eV (2% of their mean size) and at most 0.03 eV, and adsorption energies by a mean of 0.04 eV (1% or less of their mean size) and at most 0.14 eV. In 1 case the larger cell gave no barrier. In one more the two cells' lowest sites were unlike structures, 2.8 eV apart.", "In 11 random cases on flat metals, a wider cell changed barriers by a mean of 0.01 eV (3% of their mean size) and at most 0.07 eV, and adsorption energies by a mean of 0.04 eV (1% of their mean size) and at most 0.11 eV. In one more the two cells' lowest sites were unlike structures, 1.1 eV apart."], "meanings": "An adsorption energy is from the clean slab and the free atom, and is negative where the atom binds. A barrier for hopping is the highest saddle on the lowest route that was found from the adatom's lowest site to a copy of it, less that site's energy. A structure counts as rearranged, and not as a site, if an atom of the slab has left its place, or if the adatom lies over 2 Å below where it would touch the slab from above (by covalent radii). In an exchange the adatom takes a surface atom's place, and that atom becomes the adatom. Its barrier also counts from the lowest site.", "energies_eV": {"barrier for hopping, in the easiest direction": {"r²SCAN+rVV10": 0.662, "PBEsol": 0.684, "RPBE": 0.61}, "barrier for exchange with a surface atom": {"r²SCAN+rVV10": 0.757, "PBEsol": 0.78, "RPBE": 0.579}, "adsorption energy": {"r²SCAN+rVV10": -2.864, "PBEsol": -3.21, "RPBE": -2.275}}, "agreement_between_methods": ["The barrier for hopping spans 0.074 eV among these 3 methods, or 11% of their mean size.", "The adsorption energy spans 0.935 eV among these 3 methods, or 34% of their mean size.", "Of the easiest hop and exchange, the easiest hop is lower in r²SCAN+rVV10 and PBEsol, while exchange is lower in RPBE.", "They agree on the sign of each energy that more than one of them gives."], "rates_per_second": {"about": "At 25, 100, 250 and 400 °C, for crossing one copy of that saddle from the site that its barrier counts from, by transition-state theory with no tunnelling or recrossing. Every method takes r²SCAN+rVV10's prefactors, which treat the adatom alone, on a held slab, as a quantum harmonic oscillator. The prefactors haven't been checked against measurements, and an error of 0.1 eV in a barrier changes a rate 49-fold at 25 °C and 5.6-fold at 400 °C.", "hopping, in the easiest direction": {"prefactor": "1.6e12, 1.6e12, 1.6e12, 1.6e12 (from vibrations of 2.0, 2.0 and 2.8 THz at the site, and 2.1 and 3.1 THz across the saddle)", "r²SCAN+rVV10": "1.0e1, 1.8e3, 6.8e5, 1.8e7", "PBEsol": "4.4e0, 9.3e2, 4.2e5, 1.2e7", "RPBE": "7.9e1, 9.3e3, 2.1e6, 4.4e7", "fastest_over_slowest": "18, 10, 5.2, 3.6"}, "exchange with a surface atom": {"prefactor": "1.6e12, 1.6e12, 1.6e12, 1.6e12 (assumed to be that for hopping in the easiest direction, so these rates may be tenfold off or more)", "r²SCAN+rVV10": "2.6e-1, 9.6e1, 8.2e4, 3.5e6", "PBEsol": "1.1e-1, 4.7e1, 4.9e4, 2.3e6", "RPBE": "2.6e2, 2.4e4, 4.3e6, 7.5e7", "fastest_over_slowest": "2.5e3, 5.2e2, 86, 32"}}, "routes_in_r²SCAN+rVV10": {"barrier for hopping, in the easiest direction": "Routes of this height span the whole plane. On the corrected potential one of them has 1 move, of 2.9 Å, and advances by (0.0, 2.9) Å.", "barrier for exchange with a surface atom": "On the corrected potential the Ag atom that is pushed out ends 4.4 Å from where the adatom was."}, "sites_and_saddles_in_r²SCAN+rVV10": {"lowest site": {"place": "a fourfold hollow", "nearest_neighbours_A": "4 Ag at 2.82", "height_over_the_clean_slab's_outermost_atom_A": 1.89, "most_displaced_atom_of_the_slab": "Ag, by 0.09 Å", "adatom's_Bader_charge_e": 0.08, "adatom's_Hirshfeld_moment_muB": 0.0, "change_in_the_work_function_eV": 0.06, "atoms_around_the_adatom_A": "Bi 0.00 0.00 0.00; Ag -1.50 -1.50 -1.85; Ag -1.50 1.50 -1.85; Ag 1.50 -1.50 -1.85; Ag 1.50 1.50 -1.85; Ag 0.00 0.00 -3.88"}, "saddle of the hop": {"energy_over_the_lowest_site_eV": 0.662, "place": "a bridge", "nearest_neighbours_A": "2 Ag at 2.68", "height_over_the_clean_slab's_outermost_atom_A": 2.05, "most_displaced_atom_of_the_slab": "Ag, by 0.19 Å", "adatom's_Bader_charge_e": 0.07, "adatom's_Hirshfeld_moment_muB": 0.0, "change_in_the_work_function_eV": 0.05, "adatom's_rough_share_of_the_motion_along_the_path": 0.92, "atoms_around_the_adatom_A": "Bi 0.00 0.00 0.00; Ag -1.61 0.00 -2.13; Ag 1.62 0.00 -2.13; Ag -1.44 -2.84 -1.98; Ag -1.44 2.84 -1.98; Ag 1.44 2.84 -1.98; Ag 1.44 -2.84 -1.98"}, "saddle of the exchange": {"energy_over_the_lowest_site_eV": 0.757, "nearest_neighbours_A": "2 Ag at 2.74, 1 Ag at 2.76, 1 Ag at 3.16, 1 Ag at 3.24", "height_over_the_clean_slab's_outermost_atom_A": 1.22, "most_displaced_atom_of_the_slab": "Ag, by 2.17 Å, with its neighbours 2 Ag at 2.65, 1 Bi at 2.76, 1 Ag at 2.77 Å", "adatom's_Bader_charge_e": 0.07, "adatom's_Hirshfeld_moment_muB": 0.0, "change_in_the_work_function_eV": 0.03, "adatom's_rough_share_of_the_motion_along_the_path": 0.51, "atoms_around_the_adatom_A": "Bi 0.00 0.00 0.00; Ag 2.28 -0.91 -1.23; Ag -0.91 2.28 -1.23; Ag -1.95 -1.95 0.17; Ag 2.07 2.08 -1.18; Ag 0.60 0.60 -3.13; Ag 0.69 -2.21 -3.19; Ag -2.21 0.69 -3.19; Ag -0.65 -3.77 -1.25; Ag -3.77 -0.64 -1.25"}, "end of the exchange": {"nearest_neighbours_A": "1 Ag at 2.87, 2 Ag at 2.92, 2 Ag at 3.09, 1 Ag at 3.13, 2 Ag at 3.14, 1 Ag at 3.28", "height_over_the_clean_slab's_outermost_atom_A": 0.46, "most_displaced_atom_of_the_slab": "Ag, by 3.00 Å, with its neighbours 1 Ag at 2.69, 1 Ag at 2.79, 1 Ag at 2.80, 1 Bi at 2.87 Å", "place": "in the place of the atom that it pushed out", "adatom's_Bader_charge_e": 0.06, "adatom's_Hirshfeld_moment_muB": 0.0, "change_in_the_work_function_eV": -0.08, "atoms_around_the_adatom_A": "Bi 0.00 0.00 0.00; Ag -1.75 -1.75 1.45; Ag 2.89 -0.11 -0.43; Ag -0.11 2.89 -0.43; Ag -0.12 -3.06 -0.41; Ag -3.06 -0.12 -0.41; Ag 1.35 1.35 -2.48; Ag 1.30 -1.52 -2.42; Ag -1.52 1.30 -2.42; Ag -1.54 -1.54 -2.44; Ag 2.79 2.79 -0.46; Ag 2.77 -3.00 -0.45; Ag -3.00 2.77 -0.45"}}, "clean_surface": {"work_function_eV": {"r²SCAN+rVV10": 4.29, "PBEsol": 4.39, "RPBE": 4.06}, "top_layer's_d_band_centre_from_the_Fermi_level_eV": {"r²SCAN+rVV10": {"Ag": -4.38}}}, "free_atom": {"moment_muB": {"r²SCAN+rVV10": 3.0, "PBEsol": 3.0, "RPBE": 3.0}}, "run_times": ["r²SCAN+rVV10 relaxation of a bulk metal in the DFT code (1 atoms): 8 s on 8 vCPUs (AMD EPYC).", "r²SCAN+rVV10 relaxation of a clean slab (80 atoms): 456 s on 16 vCPUs (AMD EPYC).", "search for sites and paths on the learned potential PET-MAD-S v1.6.0 (81 atoms): 135 s on 8 vCPUs (AMD EPYC).", "r²SCAN+rVV10 single points that steer the search in the DFT code, 2 runs (81 atoms): 13 to 20 s each on one H100.", "search for sites and paths on the learned potential PET-MAD-S v1.6.0, corrected to the DFT points so far, 2 runs (81 atoms): 306 to 388 s each on 8 vCPUs (AMD EPYC, Intel Xeon).", "r²SCAN+rVV10 points that settle a minimum, and its search for lower states, in the DFT code, 2 runs (81 atoms): 40 to 44 s each on one H100.", "r²SCAN+rVV10 points that settle a saddle, and its search for lower states, in the DFT code, 2 runs (81 atoms): 47 to 50 s each on one H100.", "r²SCAN+rVV10 single point of a clean slab, with the search for lower states, in the DFT code (80 atoms): 440 s on 16 vCPUs (AMD EPYC).", "r²SCAN+rVV10 states of a free atom in the DFT code (1 atoms): 44 s on 8 vCPUs (AMD EPYC).", "r²SCAN+rVV10 single points for the adatom's vibrations in the DFT code, 2 runs (81 atoms): 24 to 25 s each on one H100.", "PBEsol relaxation of a bulk metal in the DFT code (1 atoms): 8 s on 8 vCPUs (AMD EPYC).", "PBEsol relaxation of a clean slab, 2 runs (80 atoms): 26 to 237 s each on 16 vCPUs (AMD EPYC).", "PBEsol single point of a clean slab, with the search for lower states, in the DFT code (80 atoms): 247 s on 16 vCPUs (AMD EPYC).", "PBEsol states of a free atom in the DFT code (1 atoms): 13 s on 8 vCPUs (AMD EPYC).", "PBEsol points that settle a minimum, and its search for lower states, in the DFT code (81 atoms): 42 s on one H100.", "PBEsol points that settle a saddle, and its search for lower states, in the DFT code, 2 runs (81 atoms): 32 to 44 s each on one H100.", "RPBE relaxation of a bulk metal in the DFT code (1 atoms): 8 s on 8 vCPUs (AMD EPYC).", "RPBE relaxation of a clean slab, 2 runs (80 atoms): 24 to 261 s each on 16 vCPUs (AMD EPYC).", "RPBE single point of a clean slab, with the search for lower states, in the DFT code (80 atoms): 280 s on 16 vCPUs (AMD EPYC).", "RPBE states of a free atom in the DFT code (1 atoms): 14 s on 8 vCPUs (AMD EPYC).", "RPBE points that settle a minimum, and its search for lower states, in the DFT code (81 atoms): 35 s on one H100.", "RPBE points that settle a saddle, and its search for lower states, in the DFT code, 2 runs (81 atoms): 35 s each on one H100."]}